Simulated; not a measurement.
{"formula": "Ba2Au3Al", "space_group": "Pmm2", "property": "electric field gradients and quadrupole couplings", "method": {"name": "r²SCAN", "program": "dft", "known_error": "These runs use's own PAW data, which differ from the ground state's."}, "notes": ["The gradients are for atoms at rest. Vzz is the tensor's principal value of largest size. A coupling is the size of eQVzz/h, for the isotope's tabulated quadrupole moment Q (Stone, IAEA, INDC(NDS)-0833, 2021). A site's number counts its element's sites in the structure's order.", "Spin–orbit coupling is left out, which can move the gradients at and beside Au. In our tests it moved some heavy elements' by next to nothing, and Bi's in Bi₂Se₃ by over half."], "caution": "Some of these results are doubtful; see the notes after them.", "values": {"sites": {"Ba1": {"Vzz_1e21_V_per_m2": -5.08, "asymmetry": 0.22, "isotope": "137Ba", "quadrupole_coupling_size_MHz": 29.0, "highest_NQR_line_MHz": 14.6}, "Ba2": {"Vzz_1e21_V_per_m2": -5.69, "asymmetry": 0.24, "isotope": "137Ba", "quadrupole_coupling_size_MHz": 32.5, "highest_NQR_line_MHz": 16.4}, "Au1": {"Vzz_1e21_V_per_m2": 31.4, "asymmetry": 0.01, "Vzz_axis": "along a", "isotope": "197Au", "quadrupole_coupling_size_MHz": 416, "highest_NQR_line_MHz": 208}, "Au2": {"Vzz_1e21_V_per_m2": 32.7, "asymmetry": 0.89, "Vzz_axis": "along a", "isotope": "197Au", "quadrupole_coupling_size_MHz": 432, "highest_NQR_line_MHz": 243}, "Au3": {"Vzz_1e21_V_per_m2": 31.7, "asymmetry": 0.72, "Vzz_axis": "along a", "isotope": "197Au", "quadrupole_coupling_size_MHz": 419, "highest_NQR_line_MHz": 227}, "Al": {"Vzz_1e21_V_per_m2": 3.7, "asymmetry": 0.1, "isotope": "27Al", "quadrupole_coupling_size_MHz": 13.1, "highest_NQR_line_MHz": 3.93}}}, "structure": {"cell": {"a": 4.427, "b": 4.705, "c": 8.2}, "sites": [["Ba", "1a", 0, 0, 0], ["Ba", "1b", 0, 0.5, 0.471], ["Au", "1c", 0.5, 0, 0.3264], ["Au", "1c", 0.5, 0, 0.6764], ["Au", "1d", 0.5, 0.5, 0.1193], ["Al", "1d", 0.5, 0.5, 0.8054]], "relaxed_in": "r²SCAN", "starting_structure": "a calculated one from the Alexandria database"}, "ground_state": {"method": "r²SCAN", "program": "dft", "energy_above_hull_meV_per_atom": 43, "magnetic_order": "none"}, "notes_on_the_results": {"notes": ["By Löwdin's projections in the DFT code, Au1's d orbitals hold 9.74 electrons, and dxy + dx²−y² − (dxz + dyz)/2 − dz² is 0.00, with z along the axis of Vzz; Au2's d orbitals hold 9.67 electrons, and dxy + dx²−y² − (dxz + dyz)/2 − dz² is −0.05, with z along the axis of Vzz; Au3's d orbitals hold 9.69 electrons, and dxy + dx²−y² − (dxz + dyz)/2 − dz² is −0.02, with z along the axis of Vzz. These counts move charge from anions to cations, so they compare only between sites with like neighbours, and to about 0.03 electron. A positive imbalance makes Vzz more positive, but uneven p orbitals, which aren't counted, often outweigh it.", "The gradient at Au1, Au2 and Au3 is less sure than the known error says. Those of linear gold(I) were 11 to 38% too small, and those of square-planar gold(III) up to 1.9 mm/s off, most of all where the measured one is near zero.", "At Ba1, Ba2 and Al, a coarser mesh of k-points may change the gradient by up to a quarter, or by 0.04 × 10²¹ V/m² where it is small.", "Where the asymmetry is near 1, Vzz's sign and axis say little."]}, "run_times": {"this_property": ["r²SCAN single point with electric field gradients (6 atoms, 2,184 k-points): 1.8 min on 4 vCPUs (Intel Xeon).", "r²SCAN single point with electric field gradients on a coarser k-mesh as a check (6 atoms, 1,100 k-points): 34 s on 4 vCPUs (Intel Xeon).", "r²SCAN single point (6 atoms, 540 k-points): 28 s on 4 vCPUs (AMD EPYC).", "Together these used 11 vCPU-minutes."]}}